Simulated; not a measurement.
{"formula": "Zr3Co2Al5", "space_group": "P4/mbm", "property": "orbital make-up of the electronic states", "method": {"name": "r²SCAN, with Löwdin's projections of the states", "program": "our DFT code", "known_error": "In our tests on 61 crystals, our DFT code and VASP agreed within 0.05 eV on a centre and 1 point on a share nine times in ten, but another choice of orbitals often changes a share by 10 to 60% of itself, and typically moves a centre by 0.1 eV, or by 0.3 for an early metal's d and 0.7 for a metal's p."}, "notes": ["Our DFT code projects the states on free atoms' orbitals, made orthogonal by Löwdin's method, and our own script averages over energy, so counts and shares are approximate.", "A shell's centre is the mean energy of the middle 80% of its filled states, over all its element's atoms, and its marks are the means around their 10% and 90% points. Its count includes its share of the bonds, so a formally empty shell has one too.", "Energies are from the Fermi level, and states are counted down to −12 eV, or −17 for Zr 4d and Al 3p. A shell may have gaps between its marks, so its centre is a mean and needn't be a level. Weight in a distant band can pull a mark far out, and the centre too.", "Densities of states are of both spins, and are converged to about 5%, except beside narrow peaks and in dips. Those at the Fermi level are averaged over about 0.1 eV, so beside a steep edge they take in its tail.", "The rest of the states lies in shells that aren't named, such as most elements' outer s, or in no orbital, as between the atoms. Most metals' empty p shells aren't projected on, so their neighbours' counts and shares take in part of that weight.", "The remaining notes are on the crystal's structure and ground state.", "r²SCAN puts the magnetic metals Cr, Fe and Co too low in energy beside many of their compounds, so one that has been made can seem unstable, most of all where that element is among its competing phases."], "caution": "The crystal's structure or ground state is in some doubt; see the notes after the results.", "values": {"filled_shells": {"Zr 4d": {"electrons_per_atom": 3.2, "centre_eV": -2.12, "lower_mark_eV": -5.0, "upper_mark_eV": -0.4}, "Co 3d": {"electrons_per_atom": 8.0, "centre_eV": -1.82, "lower_mark_eV": -3.2, "upper_mark_eV": -0.8}, "Al 3p": {"electrons_per_atom": 2.3, "centre_eV": -3.29, "lower_mark_eV": -6.9, "upper_mark_eV": -0.9}}, "states_at_the_fermi_level_per_eV_per_atom": 0.46, "mean_states_per_eV_per_atom_in_ranges_from_the_fermi_level": {"−1.5 to 0 eV": 0.87, "−0.3 to 0 eV": 0.58, "0 to 0.3 eV": 0.34, "0 to 1.5 eV": 0.51}, "shares_at_the_fermi_level_percent": {"Zr 4d": 48, "Co 3d": 27, "Al 3p": 18, "the rest": 7}, "states_at_the_fermi_level_per_eV_per_atom_of_its_element": {"Zr 4d": 0.74, "Co 3d": 0.62, "Al 3p": 0.17}}, "structure": {"cell": {"a": 8.964, "c": 4.02}, "sites": [["Zr", "2a", 0, 0, 0], ["Zr", "4g", 0.1751, 0.6751, 0], ["Co", "4g", 0.3789, 0.8789, 0], ["Al", "2c", 0, 0.5, 0.5], ["Al", "8j", 0.0673, 0.2176, 0.5]], "relaxed_in": "r²SCAN", "starting_structure": "a guess, made by putting other elements into another crystal's structure, and relaxing or resizing it with learned potentials"}, "ground_state": {"method": "r²SCAN", "program": "our DFT code", "energy_above_hull_meV_per_atom": 10, "magnetic_order": "antiferromagnetic", "kind_of_order_is_decided_in_this_method": false}, "notes_on_the_results": {"notes": ["Within 1.5 eV of the Fermi level the density of states, per eV and atom and averaged over about 0.1 eV, is highest (1.39) at −1.05 eV. It stays above half of that from −2.93 to −0.73 eV, which reaches beyond those 1.5 eV. Within 1.5 eV of the Fermi level it is lowest (0.27) at +0.30 eV.", "The remaining notes are on the crystal's structure and ground state.", "The magnetic order is undecided, since the lowest states are too close to rank with confidence. DFT often gives a metal weak moments that the real one lacks, so this one's may not be real."]}, "run_times": {"this_property": ["Our DFT code, r²SCAN single point with density of states (20 atoms, 144 k-points, 1,024-point k-mesh for the density of states, spin-polarised): 2.1 min on 16 vCPUs (AMD EPYC)."]}}